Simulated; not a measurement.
{"material": "amorphous SiO₂/largely crystalline HfO₂ with an oxide layer of 50% Al and 50% Ta", "family": "dipole layers between amorphous silica and largely crystalline hafnia", "design": {"dopant": "Ta", "codopant": "Al", "share": 50}, "added_cations_1e14_per_cm2": {"Al": 3.63, "Ta": 3.63}, "method": "Learned potentials made this structure. NEP89 quenched the two films, and PET-MAD relaxed them, and then, with every mass set to 25 u, melted the middle of the stack at 5000 K, held it at 3200 K for 4.5 ps, cooled it to 1400 K in 9 ps and then to 100 K, and relaxed it. r²SCAN at 500 eV (PAW, Γ point, dipole correction) then relaxed it for up to 12 steps, towards 0.12 eV/Å. Atoms tagged 0 stayed where the potentials put them, and those tagged 2 moved as one body. The undoped stacks' and crystalline oxides' values were calculated beforehand in the DFT code, with the same PAW files. A threshold shift is the vacuum step of a blank, which is the same stack with a layer of HfO₂, less this stack's.", "check_against_measurements": "This method missed its check: for six elements, differences between mean shifts were 0.32 V off, where 0.25 was allowed and predicting no change gives 0.44. That supports a large change's direction, and not its size. The other quantities are unchecked. Measured with Al alone, in other stacks: +40 mV for each 10¹⁴/cm² (Suarez-Segovia et al., IEEE Electron Device Letters), and +0.12 V for 0.56 nm of its oxide (Zheng et al., IEEE Transactions on Electron Devices, 2022).", "limits": "There is no silicon channel, gate metal or fixed charge, and the layer was put at the interface by hand. The potentials have no explicit long-range electrostatics. PET-MAD's energies favour large dipoles more than r²SCAN's do, so it probably exaggerates differences between layers. The slab's free faces can set its gap. The melt's height is fixed by an assumed volume for each oxide, which the added thickness mostly repeats.", "note": "This is one small glass. Its step scatters from glass to glass by 0.6 to 1.2 V, depending on the layer, so only the mean of many is a prediction. A state's shares are as the DFT code divides it among the atoms, and another division would give other shares.", "zero_of_the_shifts": "The blank only adds HfO₂ to HfO₂, which should shift nothing, yet its vacuum step lies 0.26 ± 0.05 V from that of the stack with no layer, for an unknown cause. So the zero of these shifts is unsure by about that much, and those from the blank were mostly more negative than the measured ones.", "threshold_shift_of_all_cells_V": {"mean": 0.101, "standard_error": 0.066, "cells": 125, "mean_from_the_stack_with_no_layer": 0.368}, "r2SCAN": {"vacuum_step_hafnia_less_silica_eV": -2.533, "slab_gap_eV": 3.148, "highest_filled_state_shares": {"O": 0.95, "Si": 0.04, "Hf": 0.0, "Al": 0.01, "Ta": 0.0}, "lowest_empty_state_shares": {"O": 0.34, "Si": 0.0, "Hf": 0.08, "Al": 0.0, "Ta": 0.58}, "threshold_shift_V": 1.243, "largest_force_left_eV_per_angstrom": 0.098, "dopants": {"Al": {"effective_coordination_number": 3.91, "oxygen_bond_angstrom": 1.762, "share_of_its_oxygens_on_Si": 0.53, "share_of_its_oxygens_on_Hf": 0.27}, "Ta": {"effective_coordination_number": 5.09, "oxygen_bond_angstrom": 1.946, "share_of_its_oxygens_on_Si": 0.05, "share_of_its_oxygens_on_Hf": 0.74}}, "Si_O_Si_bridges": 43, "oxygens_on_one_Si": 10, "O_O_bonds": 0}, "structure_from_the_learned_potentials": {"cell_angstrom": [10.5, 10.5, 29.0], "elements": "O Si O Si O O O Si Si Si Si O O O O O O O Si O O O O O O O O Si Si O O O Si Si Si Si O O O O O Si O Si Si O O Si O O O Si Si Si O O Si O O O O O O O O O O Si Si O O Si O O O Hf Hf O O O O Hf Hf O O Hf O O O Hf Hf O Hf O O O O O O Hf Hf Hf O Hf Hf O O O O O O O O O Hf Hf Hf O O O O Hf Hf O O O Hf O O Hf O Hf Hf O Hf O O O O Hf O O O O O O O Al O Ta Ta Al Al O O Ta O O Ta Al O O O O O O O O", "tags": "000111001000100001110011001000101100001100001110000111111100111110111110122111221122221221111121112222111211111111122221222222111121212122122222111111111111111111111111", "positions_angstrom": [[5.39, 8.342, 5.716], [2.246, 3.444, 5.8], [2.34, 6.485, 7.784], [2.289, 8.957, 11.395], [8.0, 2.829, 10.414], [5.961, 9.355, 12.491], [1.194, 2.421, 5.083], [0.856, 8.887, 6.299], [7.84, 4.39, 9.967], [4.861, 2.137, 6.415], [2.404, 6.354, 6.155], [0.125, 1.775, 7.408], [9.654, 9.478, 10.215], [1.341, 10.381, 5.861], [5.27, 7.155, 8.032], [6.27, 3.005, 6.427], [5.158, 4.375, 8.275], [3.306, 3.72, 9.81], [1.667, 1.34, 11.161], [4.094, 4.695, 12.056], [3.773, 2.955, 5.508], [7.704, 4.504, 8.31], [6.972, 10.207, 14.635], [6.573, 4.413, 13.202], [3.962, 6.274, 5.786], [1.108, 8.76, 7.896], [2.408, 8.076, 10.042], [6.443, 4.4, 7.279], [5.823, 9.786, 6.33], [7.312, 9.922, 5.741], [7.312, 0.287, 10.042], [1.628, 7.661, 5.56], [5.693, 5.134, 12.078], [0.916, 6.249, 15.483], [0.986, 2.712, 8.388], [5.941, 8.342, 8.888], [6.418, 5.698, 6.287], [5.719, 9.681, 7.959], [2.659, 0.015, 11.152], [8.806, 3.166, 15.213], [4.353, 1.982, 7.966], [0.433, 1.247, 5.904], [5.031, 0.62, 5.856], [8.786, 10.09, 6.294], [7.157, 10.304, 13.025], [5.107, 8.361, 10.272], [3.527, 8.298, 12.421], [1.553, 7.498, 8.798], [9.752, 8.802, 6.031], [9.444, 0.815, 5.442], [1.853, 4.984, 5.465], [2.8, 4.013, 11.314], [0.179, 5.141, 10.087], [5.142, 8.164, 11.859], [0.29, 0.966, 11.871], [1.422, 4.909, 11.15], [6.92, 1.676, 10.76], [6.913, 1.289, 12.36], [0.121, 3.906, 9.035], [8.699, 10.322, 7.909], [7.522, 8.307, 9.194], [5.503, 2.312, 10.245], [8.496, 0.716, 16.597], [0.362, 6.591, 9.399], [1.503, 1.765, 9.591], [2.088, 3.343, 7.399], [9.128, 5.164, 10.596], [8.359, 9.726, 9.361], [4.601, 3.089, 9.116], [1.653, 6.727, 14.153], [5.658, 0.538, 17.004], [5.295, 6.881, 6.43], [7.383, 7.544, 16.472], [7.737, 0.598, 23.913], [7.409, 9.348, 22.1], [4.596, 5.833, 19.814], [7.185, 0.513, 18.473], [6.041, 7.383, 20.299], [10.178, 0.603, 23.862], [4.88, 9.354, 21.904], [8.621, 5.745, 18.073], [8.184, 9.34, 15.857], [1.046, 4.098, 22.389], [2.486, 4.097, 23.915], [4.927, 7.602, 23.862], [8.882, 5.848, 23.489], [6.011, 4.176, 20.286], [7.737, 4.098, 23.917], [2.159, 2.348, 22.101], [10.078, 2.387, 19.812], [7.316, 7.627, 18.716], [8.443, 9.295, 18.059], [7.322, 4.189, 18.737], [8.755, 4.142, 20.092], [2.487, 0.597, 23.915], [3.25, 8.992, 18.082], [3.411, 7.506, 20.066], [0.854, 7.702, 20.164], [7.409, 2.349, 22.102], [3.631, 5.847, 23.49], [3.632, 9.346, 23.489], [6.296, 4.099, 22.39], [10.061, 9.086, 15.332], [10.07, 5.76, 19.812], [9.982, 9.492, 19.751], [2.159, 9.348, 22.1], [3.495, 4.083, 19.521], [6.081, 9.253, 18.682], [3.507, 6.184, 17.881], [8.877, 7.589, 19.943], [3.194, 2.196, 17.559], [5.83, 2.759, 18.206], [6.959, 4.981, 15.918], [0.739, 4.026, 20.334], [4.467, 2.282, 19.869], [1.046, 0.598, 22.389], [8.883, 2.348, 23.49], [10.178, 4.103, 23.859], [10.132, 2.355, 21.905], [6.071, 0.878, 20.15], [7.737, 7.598, 23.914], [1.047, 7.598, 22.387], [8.882, 9.348, 23.489], [2.486, 7.596, 23.913], [10.131, 9.357, 21.903], [10.13, 5.857, 21.904], [4.386, 9.368, 19.761], [0.723, 9.254, 18.124], [8.448, 2.576, 18.102], [2.33, 4.147, 17.671], [2.159, 5.847, 22.1], [5.007, 5.92, 16.376], [6.296, 7.598, 22.389], [3.494, 0.616, 19.956], [6.296, 0.597, 22.388], [5.656, 6.742, 12.359], [7.409, 5.847, 22.103], [10.178, 7.603, 23.86], [4.138, 4.177, 16.398], [3.632, 2.347, 23.491], [4.881, 2.354, 21.906], [4.927, 4.102, 23.862], [4.928, 0.6, 23.861], [4.88, 5.857, 21.905], [0.943, 8.794, 12.216], [0.611, 0.96, 16.054], [8.632, 9.725, 12.798], [7.112, 3.673, 14.654], [5.871, 2.543, 15.112], [1.111, 9.594, 16.185], [9.679, 2.185, 16.53], [2.99, 7.827, 14.181], [10.085, 9.863, 11.849], [4.33, 7.102, 15.043], [1.124, 5.764, 18.539], [4.888, 2.167, 16.639], [9.793, 6.207, 15.434], [6.035, 5.877, 18.273], [2.049, 7.587, 18.535], [8.345, 6.037, 16.3], [2.486, 9.358, 14.988], [6.472, 4.976, 10.65], [0.678, 0.662, 20.257], [8.758, 0.652, 19.788], [2.404, 2.576, 11.957], [1.379, 7.474, 16.581], [1.457, 4.82, 16.028], [0.424, 2.928, 17.888]]}, "structure_after_r2SCAN": {"cell_angstrom": [10.5, 10.5, 29.0], "elements": "O Si O Si O O O Si Si Si Si O O O O O O O Si O O O O O O O O Si Si O O O Si Si Si Si O O O O O Si O Si Si O O Si O O O Si Si Si O O Si O O O O O O O O O O Si Si O O Si O O O Hf Hf O O O O Hf Hf O O Hf O O O Hf Hf O Hf O O O O O O Hf Hf Hf O Hf Hf O O O O O O O O O Hf Hf Hf O O O O Hf Hf O O O Hf O O Hf O Hf Hf O Hf O O O O Hf O O O O O O O Al O Ta Ta Al Al O O Ta O O Ta Al O O O O O O O O", "tags": "000111001000100001110011001000101100001100001110000111111100111110111110122111221122221221111121112222111211111111122221222222111121212122122222111111111111111111111111", "positions_angstrom": [[5.39, 8.342, 5.716], [2.246, 3.444, 5.8], [2.34, 6.485, 7.784], [2.248, 9.032, 11.355], [7.957, 2.882, 10.408], [5.982, 9.419, 12.482], [1.194, 2.421, 5.083], [0.856, 8.887, 6.299], [7.824, 4.438, 9.957], [4.861, 2.137, 6.415], [2.404, 6.354, 6.155], [0.125, 1.775, 7.408], [9.558, 9.594, 10.322], [1.341, 10.381, 5.861], [5.27, 7.155, 8.032], [6.27, 3.005, 6.427], [5.158, 4.375, 8.275], [3.266, 3.766, 9.769], [1.663, 1.399, 11.172], [4.083, 4.764, 12.006], [3.773, 2.955, 5.508], [7.704, 4.504, 8.31], [6.79, 10.491, 14.641], [6.559, 4.582, 13.153], [3.962, 6.274, 5.786], [1.108, 8.76, 7.896], [2.382, 8.089, 10.054], [6.443, 4.4, 7.279], [5.823, 9.786, 6.33], [7.312, 9.922, 5.741], [7.243, 0.356, 10.001], [1.628, 7.661, 5.56], [5.663, 5.251, 12.016], [0.742, 6.645, 15.467], [0.986, 2.712, 8.388], [5.941, 8.342, 8.888], [6.418, 5.698, 6.287], [5.719, 9.681, 7.959], [2.647, 0.076, 11.111], [8.758, 3.607, 15.177], [4.353, 1.982, 7.966], [0.433, 1.247, 5.904], [5.031, 0.62, 5.856], [8.786, 10.09, 6.294], [7.085, 10.455, 13.044], [5.08, 8.419, 10.259], [3.497, 8.453, 12.4], [1.553, 7.498, 8.798], [9.752, 8.802, 6.031], [9.444, 0.815, 5.442], [1.853, 4.984, 5.465], [2.792, 4.063, 11.279], [0.163, 5.151, 10.072], [5.107, 8.27, 11.846], [0.307, 1.053, 11.936], [1.4, 4.93, 11.146], [6.863, 1.74, 10.724], [6.843, 1.392, 12.322], [0.121, 3.906, 9.035], [8.699, 10.322, 7.909], [7.514, 8.337, 9.233], [5.442, 2.38, 10.258], [8.329, 1.16, 16.524], [0.352, 6.601, 9.388], [1.488, 1.788, 9.606], [2.088, 3.343, 7.399], [9.12, 5.184, 10.596], [8.315, 9.783, 9.373], [4.561, 3.111, 9.093], [1.537, 7.028, 14.144], [5.3, 0.907, 16.916], [5.295, 6.881, 6.43], [7.254, 7.985, 16.429], [7.378, 1.064, 23.844], [7.05, 9.814, 22.031], [4.338, 6.299, 19.738], [6.864, 0.963, 18.384], [5.73, 7.849, 20.221], [9.819, 1.069, 23.794], [4.521, 9.82, 21.835], [8.403, 6.174, 18.039], [8.134, 9.741, 15.806], [0.688, 4.564, 22.32], [2.127, 4.563, 23.846], [4.568, 8.069, 23.793], [8.524, 6.314, 23.42], [5.709, 4.631, 20.183], [7.378, 4.564, 23.849], [1.801, 2.814, 22.032], [9.763, 2.843, 19.744], [7.028, 8.096, 18.635], [8.154, 9.764, 18.003], [7.076, 4.622, 18.658], [8.429, 4.597, 20.066], [2.128, 1.063, 23.846], [2.858, 9.525, 17.956], [3.116, 8.005, 19.972], [0.526, 8.116, 20.143], [7.05, 2.816, 22.033], [3.272, 6.314, 23.421], [3.273, 9.813, 23.42], [5.938, 4.566, 22.321], [10.047, 9.529, 15.393], [9.761, 6.221, 19.753], [9.638, 9.945, 19.688], [1.8, 9.814, 22.032], [3.187, 4.586, 19.555], [5.784, 9.703, 18.608], [3.28, 6.608, 17.839], [8.549, 8.048, 19.891], [3.066, 2.669, 17.773], [5.679, 3.097, 18.127], [6.802, 5.387, 15.905], [0.41, 4.494, 20.267], [4.125, 2.724, 19.748], [0.687, 1.064, 22.321], [8.524, 2.815, 23.422], [9.819, 4.57, 23.79], [9.773, 2.821, 21.836], [5.696, 1.28, 20.06], [7.379, 8.064, 23.846], [0.688, 8.064, 22.318], [8.523, 9.814, 23.42], [2.128, 8.063, 23.844], [9.772, 9.823, 21.834], [9.772, 6.323, 21.835], [4.073, 9.873, 19.675], [0.381, 9.559, 18.117], [8.298, 3.056, 18.034], [2.072, 4.573, 17.707], [1.8, 6.313, 22.032], [4.769, 6.258, 16.333], [5.938, 8.064, 22.32], [3.147, 1.061, 19.976], [5.937, 1.064, 22.32], [5.586, 6.839, 12.347], [7.051, 6.313, 22.034], [9.819, 8.069, 23.791], [3.863, 4.531, 16.333], [3.273, 2.813, 23.422], [4.523, 2.82, 21.838], [4.568, 4.568, 23.793], [4.569, 1.066, 23.792], [4.522, 6.323, 21.836], [0.92, 8.897, 12.213], [0.542, 1.364, 16.115], [8.612, 9.921, 12.984], [7.074, 4.062, 14.679], [5.851, 2.962, 15.231], [1.116, 10.006, 16.227], [9.564, 2.582, 16.494], [2.844, 8.162, 14.135], [10.04, 9.978, 11.934], [4.191, 7.478, 15.019], [0.854, 6.221, 18.506], [4.657, 2.573, 16.574], [9.62, 6.66, 15.414], [5.804, 6.32, 18.195], [1.74, 8.016, 18.526], [8.168, 6.476, 16.269], [2.366, 9.712, 14.906], [6.462, 5.079, 10.609], [0.329, 1.111, 20.177], [8.4, 1.114, 19.722], [2.44, 2.625, 11.949], [1.249, 7.87, 16.536], [1.211, 5.206, 16.05], [0.263, 3.336, 17.891]]}, "run_times": ["melt and quench of 2 cells with the learned potential PET-MAD, 64 runs (168 atoms): 2,241 to 5,120 s each on 4 vCPUs (AMD EPYC, Intel Xeon).", "r²SCAN relaxation, 128 runs (168 atoms): 85 to 1,260 s each on 16 vCPUs (AMD EPYC, Intel Xeon).", "HSE06 single point, 3 runs (168 atoms): 426 to 1,190 s each on 16 vCPUs (AMD EPYC, Intel Xeon)."]}